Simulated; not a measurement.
{"formula": "YTaO4", "space_group": "P2_1/c", "property": "phonon spectrum", "method": {"name": "harmonic phonons by finite displacements in r²SCAN", "program": "The DFT code for the forces and phonopy 4.13 for the interpolation, with our own scripts for the force constants and sums", "known_error": "In our tests of r²SCAN on insulators without moments, the highest optical frequency at Γ, without any longitudinal shift, was typically 1.3% from the measured one (91 crystals) and the entropy at 298 K 1.2% (62), with nine in ten within about 6 and 4%, but one soft polar mode was 30% too low."}, "notes": ["The force constants are from frozen waves at 8 distinct wavevectors, on a superlattice that is at least 10 Å across.", "The LO–TO splitting is from Born charges and ε∞ found by perturbation theory with r²SCAN.", "The sums over the modes are given whether or not the crystal survives to each temperature, and leave out anharmonicity and thermal expansion.", "An instability between the calculated wavevectors could be missed, as could a weak one to a uniform strain.", "The Debye temperature is that of a Debye spectrum with the same mean frequency, and can lie far from the usual one, which rests on the sound waves.", "The dispersion's lines are in the reciprocal axes of the conventional cell, and run from Γ up to the wave that doubles the primitive cell. A point with * is interpolated, which is least sure for the lowest branches, and can make a real mode imaginary. At ζ = 0 the longitudinal modes have their shift for that direction.", "Wavevectors q are in the reciprocal axes of the conventional cell.", "The values leave out spin–orbit coupling.", "The remaining notes are on the crystal's structure and ground state.", "In a wide-gap oxide of Ti, V, Nb, Ta, Mo or W, the gap in r²SCAN is typically 0 to 15% below the measured edge of absorption, by our tests."], "caution": "The crystal's structure or ground state is in some doubt; see the notes after the results.", "structure": {"cell": {"a": 7.515, "b": 5.311, "c": 7.542, "beta": 98.26}, "sites": [["Y", "4e", 0.146, 0.2218, 0.3897], ["Ta", "4e", 0.336, 0.7295, 0.1856], ["O", "4e", 0.1112, 0.5127, 0.1705], ["O", "4e", 0.1743, 0.0014, 0.1195], ["O", "4e", 0.3317, 0.6278, 0.9365], ["O", "4e", 0.4336, 0.0976, 0.8097]], "relaxed_in": "r²SCAN", "starting_structure": "a calculated one from the Alexandria database"}, "values": {"has_imaginary_modes": false, "highest_frequency_cm-1": 870, "optical_frequencies_at_gamma_cm-1": [60, 65, 87, 103, 112, 112, 122, 137, 142, 153, 155, 164, 171, 174, 175, 177, 183, 189, 191, 205, 213, 214, 239, 240, 262, 267, 277, 280, 289, 294, 297, 303, 318, 322, 323, 331, 332, 336, 372, 380, 389, 389, 399, 402, 411, 414, 438, 448, 459, 479, 479, 499, 499, 523, 539, 579, 585, 600, 601, 608, 611, 630, 638, 656, 682, 756, 806, 860, 869], "frequencies_at_zone_boundary_cm-1": {"q = (1/2, 0, 0)": [16, 47, 60, 67, 92, 95, 113, 114, 120, 122, 129, 134, 148, 151, 156, 166, 169, 181, 184, 194, 195, 207, 208, 230, 232, 233, 243, 252, 263, 277, 285, 292, 295, 298, 300, 311, 331, 338, 342, 343, 351, 357, 361, 381, 400, 404, 406, 425, 445, 445, 460, 476, 477, 491, 499, 533, 545, 552, 565, 579, 600, 607, 621, 625, 641, 649, 662, 755, 759, 814, 859, 870], "q = (0, 0, 1/2)": [56, 56, 78, 78, 96, 96, 110, 110, 127, 127, 134, 134, 154, 154, 171, 171, 175, 175, 184, 184, 191, 191, 206, 206, 230, 230, 257, 257, 272, 272, 276, 276, 291, 291, 310, 310, 328, 328, 354, 354, 355, 355, 390, 390, 409, 409, 421, 421, 440, 440, 458, 458, 473, 473, 515, 515, 550, 550, 573, 573, 610, 610, 622, 622, 661, 661, 693, 693, 836, 836, 839, 839], "q = (1/2, 0, 1/2)": [59, 59, 86, 86, 95, 95, 115, 115, 126, 126, 138, 138, 151, 151, 168, 168, 171, 171, 191, 191, 194, 194, 210, 210, 248, 248, 257, 257, 263, 263, 268, 268, 283, 283, 314, 314, 329, 329, 340, 340, 357, 357, 382, 382, 411, 411, 422, 422, 440, 440, 474, 474, 491, 491, 512, 512, 546, 546, 571, 571, 619, 619, 625, 625, 649, 649, 699, 699, 826, 826, 843, 843], "q = (0, 1/2, 0)": [70, 70, 76, 76, 94, 94, 106, 106, 126, 126, 133, 133, 136, 136, 161, 161, 174, 174, 188, 188, 219, 219, 225, 225, 240, 240, 245, 245, 268, 268, 286, 286, 295, 295, 322, 322, 332, 332, 342, 342, 354, 354, 386, 386, 405, 405, 436, 436, 437, 437, 457, 457, 492, 492, 511, 511, 546, 546, 546, 546, 591, 591, 635, 635, 638, 638, 702, 702, 791, 791, 863, 863], "q = (1/2, 1/2, 0)": [72, 72, 82, 82, 97, 97, 106, 106, 116, 116, 136, 136, 145, 145, 161, 161, 172, 172, 204, 204, 211, 211, 230, 230, 246, 246, 260, 260, 266, 266, 275, 275, 295, 295, 318, 318, 332, 332, 350, 350, 351, 351, 386, 386, 399, 399, 417, 417, 431, 431, 462, 462, 487, 487, 500, 500, 546, 546, 582, 582, 590, 590, 616, 616, 637, 637, 706, 706, 790, 790, 863, 863], "q = (1/2, 1/2, 1/2)": [79, 79, 90, 90, 102, 102, 110, 110, 137, 137, 137, 137, 154, 154, 165, 165, 189, 189, 191, 191, 209, 209, 217, 217, 251, 251, 252, 252, 276, 276, 283, 283, 298, 298, 321, 321, 332, 332, 333, 333, 368, 368, 380, 380, 406, 406, 417, 417, 436, 436, 460, 460, 484, 484, 490, 490, 561, 561, 571, 571, 604, 604, 618, 618, 657, 657, 686, 686, 831, 831, 833, 833], "q = (0, 1/2, 1/2)": [82, 82, 83, 83, 111, 111, 115, 115, 119, 119, 129, 129, 155, 155, 160, 160, 189, 189, 194, 194, 200, 200, 217, 217, 240, 240, 249, 249, 275, 275, 286, 286, 290, 290, 324, 324, 330, 330, 338, 338, 367, 367, 397, 397, 406, 406, 423, 423, 438, 438, 451, 451, 507, 507, 511, 511, 536, 536, 552, 552, 607, 607, 620, 620, 671, 671, 676, 676, 830, 830, 834, 834]}, "dispersion_cm-1": {"(ζ, 0, 0)": {"ζ = 0": [0, 0, 0, 60, 65, 87, 103, 112, 112, 122, 142, 153, 155, 164, 165, 171, 174, 175, 177, 189, 191, 200, 205, 214, 218, 239, 240, 262, 267, 277, 289, 293, 294, 303, 307, 318, 322, 328, 331, 332, 336, 380, 389, 389, 399, 402, 411, 414, 438, 448, 459, 469, 479, 479, 499, 520, 539, 579, 585, 599, 601, 608, 611, 630, 631, 638, 656, 756, 757, 813, 860, 869], "ζ = 1/4*": [7, 31, 60, 64, 65, 89, 108, 113, 116, 122, 137, 148, 149, 157, 160, 166, 170, 178, 186, 192, 196, 198, 207, 220, 221, 240, 246, 251, 271, 275, 288, 294, 294, 301, 301, 313, 326, 330, 333, 341, 345, 368, 377, 385, 399, 403, 411, 427, 435, 446, 462, 471, 472, 483, 511, 518, 543, 560, 581, 589, 601, 606, 614, 631, 638, 643, 659, 756, 758, 813, 859, 869], "ζ = 1/2": [16, 47, 60, 67, 92, 95, 113, 114, 120, 122, 129, 134, 148, 151, 156, 166, 169, 181, 184, 194, 195, 207, 208, 230, 232, 233, 243, 252, 263, 277, 285, 292, 295, 298, 300, 311, 331, 338, 342, 343, 351, 357, 361, 381, 400, 404, 406, 425, 445, 445, 460, 476, 477, 491, 499, 533, 545, 552, 565, 579, 600, 607, 621, 625, 641, 649, 662, 755, 759, 814, 859, 870]}, "(0, ζ, 0)": {"ζ = 0": [0, 0, 0, 60, 65, 88, 103, 112, 112, 122, 137, 142, 153, 155, 164, 171, 175, 177, 183, 187, 191, 195, 206, 213, 214, 239, 240, 262, 267, 277, 280, 294, 297, 303, 304, 319, 322, 323, 332, 336, 372, 380, 389, 389, 396, 399, 411, 414, 420, 448, 459, 463, 479, 499, 499, 523, 539, 561, 579, 591, 600, 601, 611, 624, 638, 656, 682, 744, 756, 806, 866, 869], "ζ = 1/4*": [35, 52, 69, 78, 84, 100, 106, 114, 117, 126, 136, 142, 144, 147, 149, 155, 162, 167, 187, 198, 198, 205, 213, 217, 237, 238, 244, 253, 273, 282, 287, 292, 293, 305, 309, 312, 318, 334, 336, 342, 363, 364, 383, 391, 399, 402, 420, 421, 435, 447, 457, 461, 489, 489, 509, 524, 528, 551, 564, 568, 591, 600, 626, 632, 638, 645, 690, 722, 777, 801, 864, 867], "ζ = 1/2": [70, 70, 76, 76, 94, 94, 106, 106, 126, 126, 133, 133, 136, 136, 161, 161, 174, 174, 188, 188, 219, 219, 225, 225, 240, 240, 245, 245, 268, 268, 286, 286, 295, 295, 322, 322, 332, 332, 342, 342, 354, 354, 386, 386, 405, 405, 436, 436, 437, 437, 457, 457, 492, 492, 511, 511, 546, 546, 546, 546, 591, 591, 635, 635, 638, 638, 702, 702, 791, 791, 863, 863]}, "(0, 0, ζ)": {"ζ = 0": [0, 0, 0, 60, 65, 87, 103, 112, 119, 122, 142, 151, 153, 155, 164, 171, 174, 177, 182, 184, 189, 191, 205, 214, 234, 239, 240, 267, 275, 277, 289, 292, 294, 298, 303, 318, 322, 331, 332, 336, 369, 380, 389, 389, 399, 402, 411, 414, 436, 438, 448, 459, 479, 479, 499, 521, 539, 555, 579, 585, 601, 608, 611, 630, 638, 656, 680, 756, 781, 807, 860, 869], "ζ = 1/4*": [34, 41, 62, 71, 90, 93, 104, 107, 107, 126, 138, 146, 150, 161, 169, 171, 172, 178, 181, 186, 187, 197, 202, 211, 230, 238, 241, 267, 272, 272, 283, 287, 295, 296, 297, 319, 328, 329, 339, 341, 368, 376, 379, 395, 403, 407, 410, 421, 439, 439, 456, 456, 474, 478, 505, 520, 540, 561, 568, 582, 607, 609, 612, 630, 646, 666, 674, 728, 808, 815, 854, 862], "ζ = 1/2": [56, 56, 78, 78, 96, 96, 110, 110, 127, 127, 134, 134, 154, 154, 171, 171, 175, 175, 184, 184, 191, 191, 206, 206, 230, 230, 257, 257, 272, 272, 276, 276, 291, 291, 310, 310, 328, 328, 354, 354, 355, 355, 390, 390, 409, 409, 421, 421, 440, 440, 458, 458, 473, 473, 515, 515, 550, 550, 573, 573, 610, 610, 622, 622, 661, 661, 693, 693, 836, 836, 839, 839]}}, "density_of_states": {"bin_width_cm-1": 50, "percent_of_modes": [1, 7, 11, 10, 8, 10, 9, 7, 7, 6, 5, 4, 6, 3, 1, 1, 3, 2]}, "mean_frequency_cm-1": 357, "mean_frequency_by_element_cm-1": {"Y": 181, "Ta": 178, "O": 446}, "debye_temperature_of_the_mean_frequency_K": 685, "widest_gap_cm-1": 0, "zero_point_energy_meV_per_atom": 66.4, "vibrational_free_energy_meV_per_atom": {"50 K": 66, "100 K": 65, "200 K": 55, "298 K": 39, "600 K": -49, "1000 K": -220}, "vibrational_entropy_J_per_K_mol_atoms": {"50 K": 1.3, "100 K": 4.9, "200 K": 12.9, "298 K": 19.8, "600 K": 34.8, "1000 K": 46.9}, "isochoric_heat_capacity_J_per_K_mol_atoms": {"50 K": 2.9, "100 K": 8.0, "200 K": 15.2, "298 K": 19.1, "600 K": 23.1, "1000 K": 24.2}, "isochoric_specific_heat_at_298_K_J_per_g_K": 0.343, "mean_on_site_force_constant_N_per_m": {"Y": 215, "Ta": 492, "O": 221}, "rms_displacement_along_one_axis_at_298_K_Å": {"Y": 0.073, "Ta": 0.06, "O": 0.081}, "rms_displacement_along_one_axis_at_0_K_Å": {"Y": 0.036, "Ta": 0.027, "O": 0.055}, "rms_displacement_by_axis_at_298_K_Å": {"Y": {"a": 0.082, "b": 0.07, "c": 0.065}, "Ta": {"a": 0.062, "b": 0.062, "c": 0.058}, "O": {"a": 0.084, "b": 0.082, "c": 0.076}}}, "measured": ["Measured on YTaO4 (C2/c): highest zone-centre phonon 825 cm⁻¹ (powder, Raman at room temperature).", "Measured on YTaO4 (M fergusonite (monoclinic)): highest zone-centre phonon 825 cm⁻¹ (Raman-active modes only, Raman spectroscopy).", "Measured on YTaO4 (M' monoclinic, P2/c): standard entropy 115.6 J/(mol K) (powder, 298 K, cryogenic heat capacity measurements)."], "ground_state": {"method": "r²SCAN", "program": "dft", "energy_above_hull_meV_per_atom": 21, "magnetic_order": "none"}, "notes_on_the_results": {"notes": ["The optical frequencies at Γ are without the shift of the longitudinal modes, which takes none above the highest.", "The zone's boundary is listed only where a wave doubles the cell. The softest mode there has 55% of its kinetic energy on Ta, 27% on Y and 18% on O, and moves the atoms mostly along b. O moves furthest.", "The spectrum has no gap wider than 6 cm⁻¹.", "The remaining notes are on the crystal's structure and ground state.", "The crystal lies 21 meV per atom above another structure of this formula, a measured one (COD 1535553) in space group P2/c."]}, "run_times": {"this_property": ["r²SCAN single point (24 atoms, 64 k-points): 32 s on 4 vCPUs (AMD EPYC).", "r²SCAN single point, 162 runs: from 11 s (24 atoms, 64 k-points) to 32 s (48 atoms, 32 k-points) on 16 vCPUs, summing to 58 min.", "r²SCAN DFPT permittivity and Born charges with their ground state (24 atoms, 32 k-points, further k-points of its own for the field's response): 26 s on 16 vCPUs (AMD EPYC).", "phonopy, phonon spectrum and thermal properties from given force constants (24 atoms): 8 s on 4 vCPUs (AMD EPYC).", "phonopy, phonon density of states from given force constants (24 atoms): 4 s on 4 vCPUs (AMD EPYC).", "phonopy, phonon dispersion from given force constants (24 atoms): 2 s on 4 vCPUs (AMD EPYC).", "Together these used 16 vCPU-hours."]}}